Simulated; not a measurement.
{"step": "CH2C(CH)OH* → CH2C(CH)O* + H*", "face": "Ni(111)", "about": "Part of a network of reactions for the thermal atomic layer deposition of Ni on itself. The slab was cut from the crystal at rev-vdW-DF2's lattice (a = 3.497 Å), and is 6.1 Å thick, with its lowest 50% of atoms held. It's a magnet in rev-vdW-DF2, with up to 0.7 μB on an atom, and the learned potentials that proposed its structures take no spin. In rev-vdW-DF2's tests of this slab with Cl, CO and an adatom, a finer k-mesh than the energies' moved an energy of adsorption by up to 0.01 eV (0.8%), a wider cell (where the site was the same) by 0.007 eV (0.4%), and more held layers by 0.01 eV (0.6%), where the percentages are of those energies' mean size. r²SCAN+rVV10 makes the clean slab a stronger magnet than rev-vdW-DF2 does (0.81 μB an atom against 0.65), and can stand apart on it: counted from CH₄ and H₂, it puts a C atom 0.48 eV higher, against at most 0.13 on the pure metals without spin.", "method": "Plane-wave PAW DFT in our DFT code. rev-vdW-DF2 made the structures and vibrations, from starts that learned potentials proposed, and r²SCAN+rVV10, optB88-vdW and RPBE are single points on those structures. optB88-vdW is close kin to rev-vdW-DF2, so their agreement shows little, and RPBE has no dispersion, so it binds large fragments too weakly. A star marks what is adsorbed. Each fragment is alone in its cell on a clean face, where a film that grows is crowded and rough. Energies are electronic, with no zero-point energy unless they say so. The slab is Ni64, with its lowest 32 atoms held, in a cell of 0.85 nm² by 22.5 Å, with a dipole correction. Its k-mesh is 2×2 shifted for structures and 3×3 shifted for energies, which are extrapolated from a Gaussian smearing of 0.2 eV. Each energy had a search for lower electronic states. rev-vdW-DF2's also tested for a magnet, and the other methods have spin only where it found one. Wavenumbers are with the slab held still, so by the reduced mass the stretch of a bond to one of its atoms is too low, by up to about half where that atom is much the lighter. Reactants and products are each at their lowest found, and apart, from runs that aren't among those timed here. Atoms count as bonded within 1.22 times the sum of their covalent radii plus 0.1 Å, and hollows of different stacking aren't told apart.", "search": "The learned potential PET-MAD began 18 scans and 40 guesses with the bonds half made, and refined the lowest, which it also tried at 24 other places. Another learned potential climbed from 32 copies of the lowest tops. DFT tried 4 of the lowest paths, and a lower one may exist. Moves between sites and conformers are taken to be faster than the step. One calculator jumped between all these structures, which is the likely cause of any warning on its trajectory's energy.", "known_errors": ["Against 15 barriers of small molecules on Ru, Rh, Ir and NiAl, derived from measurements (three are those of functionals that match molecular beams, one of them RPBE), the mean absolute error was 0.41 eV (46% of the mean size) in rev-vdW-DF2, 0.50 (55%) in r²SCAN+rVV10, 0.35 (39%) in optB88-vdW and 0.16 (18%) in RPBE. On average rev-vdW-DF2 put the 7 from the gas 0.56 eV (77%) too low, the 5 splittings on the surface 0.29 eV (31%) too low and the 3 recombinations 0.28 eV (22%) too high. In rev-vdW-DF2, 29 differences between them of over 0.2 eV (0.87 on average) were 58% off, and 86% had the right sign. So rev-vdW-DF2 missed our pass mark (0.2 eV and 25%, with differences under 50% off and 85% right in sign). RPBE met it. Trends between faces are barely tested. No measured case had a halogen, a precursor or a large ligand, or was on Mo or a silicide.", "A random 162 steps were searched again on PET-MAD alone, about three times as hard and from another seed. In rev-vdW-DF2 its top was over 0.1 eV lower (about 14% of a typical barrier) in 24, and that much higher in 11. Only 10 of the lower ones were converged saddles that lead to the products, and those were at most 0.5 eV lower.", "As a test of the program alone, VASP made r²SCAN+rVV10 single points on the same structures for 1099 steps of smaller fragments without spin. Its barriers differed from our DFT code's by a mean 0.004 eV (0.6% of their mean size), and by at most 0.03."], "outcome": "The top is a saddle that was converged on DFT's forces, with a negative curvature along its mode. DFT relaxations from its two sides gave the structures before and after it. Those could stop at 0.05 eV/Å, so either may be a shelf and no true minimum.", "top_above_the_reactants_eV": {"rev-vdW-DF2": 0.96, "r²SCAN+rVV10": 0.95, "optB88-vdW": 0.97, "RPBE": 1.07, "range": "0.12 eV, 12% of their mean size (0.02 eV without RPBE)"}, "reaction_energy_eV": {"rev-vdW-DF2": 0.1, "r²SCAN+rVV10": -0.03, "optB88-vdW": 0.05, "RPBE": 0.28, "range": "0.31 eV, 270% of their mean size (0.13 eV without RPBE)", "signs": "too near zero to tell"}, "rates": {"about": "By transition-state theory, at kT/h over the highest in free energy of the top and the two sides, with no tunnelling, diffusion or count of equivalent paths. Where two fragments meet, a constant is per site, and is to be multiplied by both coverages. The adsorbate's atoms vibrate harmonically on a rigid slab, with imaginary modes and those under 50 cm⁻¹ raised to that, which understates the entropy of what is loosely bound.", "°C": [200, 300, 400], "forward": {"rev-vdW-DF2_zero_point_change_to_the_top_eV": -0.19, "rev-vdW-DF2_prefactor_over_the_top_at_300_°C_per_s": "5.5e+12", "log10_rate_constant_per_s": {"rev-vdW-DF2": [4.4, 5.9, 7.0], "r²SCAN+rVV10": [4.5, 6.0, 7.1], "optB88-vdW": [4.4, 5.9, 7.0], "RPBE": [3.2, 5.0, 6.2], "range": [1.3, 1.0, 0.9], "range_without_RPBE": [0.1, 0.1, 0.1]}}, "backward": {"rev-vdW-DF2_zero_point_change_to_the_top_eV": -0.07, "rev-vdW-DF2_prefactor_over_the_top_at_300_°C_per_s": "2.1e+13", "log10_rate_constant_per_s": {"rev-vdW-DF2": [4.8, 6.3, 7.4], "r²SCAN+rVV10": [3.5, 5.3, 6.5], "optB88-vdW": [4.2, 5.9, 7.1], "RPBE": [5.6, 7.0, 8.0], "range": [2.1, 1.7, 1.5], "range_without_RPBE": [1.3, 1.0, 0.9]}}}, "in_rev-vdW-DF2": {"apart": {"CH2C(CH)OH*": "C to 3 Ni (×2); C to 1 Ni", "CH2C(CH)O*": "C to 3 Ni; C to 1 Ni (×2); O to 2 Ni", "H*": "H to 3 Ni"}, "along_the_path": {"before": {"eV_against_the_top_on_the_structures_mesh": -0.97, "parting_O7–H8_Å": 0.98, "bonded": "C to 3 Ni (×2); C to 1 Ni"}, "top": {"eV_against_the_top_on_the_structures_mesh": 0.0, "parting_O7–H8_Å": 1.39, "bonded": "C to 3 Ni; C to 1 Ni (×2); O to 1 Ni"}, "after": {"eV_against_the_top_on_the_structures_mesh": -0.75, "parting_O7–H8_Å": 2.68, "bonded": "C to 3 Ni; C to 1 Ni (×2); O to 2 Ni; H to 3 Ni"}}, "at_the_top": {"bonds_to_the_slab_Å": {"C1–Ni(s)": [1.88, 1.99, 2.09], "C3–Ni(s)": [2.02], "C4–Ni(s)": [2.12], "O7–Ni(s)": [2.08]}, "own_bonds_Å": {"C1–H2": 1.12, "C1–C3": 1.47, "C3–C4": 1.42, "C4–H5": 1.09, "C4–H6": 1.09, "C3–O7": 1.34}, "bader_charge_e": -0.67, "bader_charges_e": {"C1": -0.4, "H2": 0.07, "C3": 0.54, "C4": -0.13, "H5": 0.06, "H6": 0.06, "O7": -1.0, "H8": 0.14}, "work_function_eV": {"clean": 5.33, "with_it": 4.92}, "d_band_centre_of_the_bonded_atoms_when_clean_eV": -1.46, "moment_of_the_cell_μB": {"clean": 41.45, "with_it": 40.07}, "largest_move_of_a_slab_atom_Å": 0.2, "wavenumbers_cm-1": "1185i 117 165 221 251 282 348 470 500 542 638 703 747 858 876 940 948 1002 1241 1288 1418 2777 3018 3107", "structure_Å": "C1 0.00 0.00 1.40; H2 -0.78 0.48 2.04; C3 0.64 -1.20 1.96; C4 -0.15 -2.36 2.18; H5 0.37 -3.27 2.50; H6 -1.18 -2.25 2.52; O7 1.98 -1.26 2.04; H8 2.38 -0.20 1.23; Ni(s) -0.17 -1.68 0.17; Ni(s) -1.36 0.54 0.05; Ni(s) 1.13 0.67 0.05; Ni(s) 2.40 -1.63 0.04"}}, "run_times": ["a search for a fragment's poses with the learned potential PET-MAD (72 atoms): 556 s on 16 vCPUs (AMD EPYC).", "a search for a step's saddles with the learned potential PET-MAD (72 atoms): 448 s on 16 vCPUs (AMD EPYC).", "rev-vdW-DF2 search for a saddle and its ends in our DFT code, with the learned potential PET-MAD choosing the steps, 2 runs (72 atoms): 620 to 1,184 s each on 16 vCPUs (AMD EPYC).", "rev-vdW-DF2 relaxation of a slab in our DFT code (64 atoms): 78 s on 16 vCPUs (AMD EPYC).", "rev-vdW-DF2 single point on a slab in our DFT code, with a search for lower electronic states, 3 runs (64 to 72 atoms): 145 to 168 s each on 16 vCPUs (AMD EPYC, Intel Xeon).", "r²SCAN+rVV10 single point on a slab in our DFT code, with a search for lower electronic states, 2 runs (64 to 72 atoms): 550 to 584 s each on 16 vCPUs (Intel Xeon).", "optB88-vdW single point on a slab in our DFT code, with a search for lower electronic states, 2 runs (64 to 72 atoms): 158 to 193 s each on 16 vCPUs (AMD EPYC).", "RPBE single point on a slab in our DFT code, with a search for lower electronic states, 2 runs (64 to 72 atoms): 146 to 316 s each on 16 vCPUs (AMD EPYC, Intel Xeon).", "searches for saddles and their ends with a learned potential, and not DFT (72 atoms): 19 s on one shared H100.", "rev-vdW-DF2 force constants of an adsorbate by finite differences in our DFT code, 2 runs (72 atoms): 375 to 428 s each on 16 vCPUs (AMD EPYC)."]}